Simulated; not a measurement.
{"material": "ZnO with In on 4.17% of the cation sites and compensating vacancies on 2.08% of the cation sites, stress-free", "series": ["ZnO with 2 X on cation sites and 1 cation vacancy, in a cell of 48 formula units, stress-free: the element X changes", "ZnO with 2n In on cation sites and n cation vacancies, in a cell of 48 formula units, stress-free: the number n changes"], "method": "Plane-wave PAW DFT in our DFT code, with static nuclei, in a neutral periodic cell of 48 formula units, Zn45In2O48. Structures were searched with the learned potential PET-MAD, which also proposed the steps, and relaxed on r²SCAN+rVV10's forces at the k-point (¼, ¼, ¼). Values in r²SCAN, PBEsol and LDA are each relaxed again in that functional, on its own lattice, and HSE06's are single points on the r²SCAN+rVV10 structures. Energies, gaps and charges are taken on four k-points that include Γ, after a search for lower electronic states, which also tries spin in the main method, and in the others if the gap is narrow. A gap is between the last filled and the first empty level there, a defect's included. The smooth cutoff is centred at 570 eV, or 510 eV in HSE06. The cell's size and c/a are free, and it keeps its hexagonal shape. The cations are in one fixed quasi-random arrangement. Coordinations are Hoppe's effective ones, with their weighted bond lengths. The dopants' and vacancies' sites aren't searched again in the reversed state, so it can differ in energy. Uniform reversal is a climbing elastic band on which the columns of atoms along c are held in step. The atoms are otherwise free. A barrier is its top over the starting state. That top wasn't tested for a second unstable direction, so a lower way may lie beside it. The polarisation is half the charge that a reversal moves along c, by Berry phases. Those phases, and the images' and the reversed state's energies, are at (¼, ¼, ¼). The steepest slope is the field along c at which the band's own path would run downhill throughout. Nothing is relaxed in a field, so it only estimates the intrinsic coercive field. Real films switch by nuclei and moving walls, at lower fields. The free path holds no atoms, and its barrier depends on the cell's size. It was searched with PET-MAD, on which its way between the saddles rests. The other methods have only the saddle that is highest in the main one.", "known_errors": ["The checks against measurements give mean differences, for r²SCAN+rVV10 unless another method is named. Our marks were set beforehand. A value's is in brackets, and changes between compositions or stresses have to be within 50% of their size, with 80% going the right way.", "The polarisation, against the remanent one of AlScN, AlBN, AlYN, AlGdN, GaScN and ZnMgO films: 7% off on 15 values (mark 10%); the changes are 37% off; 6 of 6 go the right way. This met our marks.", "The steepest slope of a uniform reversal's energy against its polarisation, in stress-free cells, against alloy films' coercive fields: 4.0 times as large on 9 values (mark 50%). This missed our marks. In clamped AlScN it's 6 times. Films switch by nuclei and moving walls.", "That slope's relative changes, against those of coercive fields: the changes are 39% off; 12 of 14 go the right way. This met our marks.", "Barriers have no measured values. Other dopants weren't checked, nor the effects of vacancies.", "VASP's r²SCAN+rVV10 differs by 1% on 6 barriers (of 228 meV per formula unit on average).", "In undoped crystals, on 24 barriers (of 409 meV per formula unit on average), the differences from the RPA are 3% for r²SCAN+rVV10, 4% for r²SCAN, 8% for PBEsol, 4% for LDA and 2% for HSE06.", "The free path is searched twice, the second time harder, and the lower sound one is kept. ", "Our DFT code warns that the Berry phases' mesh is coarse, but 2×2×4 k-points changed 7 polarisations by 0.2% at most.", "Another quasi-random arrangement of the dopants changed 12 uniform barriers by 4% on average, and 19 meV per formula unit at most."], "starting_state": {"r²SCAN+rVV10": {"a_A": 3.246, "c_A": 5.172, "c_over_a": 1.593, "mean_u": 0.3837, "least_and_most_buckling_of_a_column_A": [0.5, 0.64], "volume_per_cation_site_A3": 23.59, "by_element": {"Zn": {"coordination": 4.0, "bond_A": 1.967, "bader_charge_e": 1.29}, "In": {"coordination": 4.0, "bond_A": 2.065, "bader_charge_e": 1.86}, "O": {"coordination": 3.9, "bond_A": 1.97, "bader_charge_e": -1.29}}}, "gap_eV": {"r²SCAN+rVV10": 0.94, "HSE06": 2.21}}, "uniform_reversal": {"by the layered hexagonal structure": {"motion": "Each buckled layer flattens, and buckles the other way.", "barrier_meV_per_formula_unit": {"r²SCAN+rVV10": 84.6, "r²SCAN": 94.8, "PBEsol": 98.3, "LDA": 100.0, "HSE06": 105.6}, "polarisation_uC_per_cm2": {"r²SCAN+rVV10": 82.0, "r²SCAN": 81.7, "PBEsol": 82.9, "LDA": 85.0}, "steepest_slope_as_a_field_there_and_back_MV_per_cm": {"r²SCAN+rVV10": [14.1, 14.5], "r²SCAN": [15.0, 15.9], "PBEsol": [15.2, 16.0], "LDA": [16.1, 16.6]}, "reversed_state's_energy_meV_per_formula_unit": {"r²SCAN+rVV10": 0.1, "r²SCAN": -0.8, "PBEsol": -1.0, "LDA": -0.6}, "r²SCAN+rVV10": {"anions'_mean_travel_against_the_cations_A": 1.209, "effective_charge_of_an_anion_over_that_travel_e": -2.0, "images": {"charge_switched_uC_per_cm2": [0.0, 6.6, 14.2, 24.0, 37.3, 56.2, 84.2, 109.1, 127.2, 140.6, 150.5, 158.1, 164.0], "energy_meV_per_formula_unit": [0.0, 5.4, 19.9, 39.9, 61.8, 79.3, 85.0, 80.3, 63.5, 41.2, 20.6, 5.8, 0.1], "largest_force_left_eV_per_A": 0.04}}, "top": {"r²SCAN+rVV10": {"a_A": 3.426, "c_A": 4.458, "c_over_a": 1.301, "mean_u": 0.5025, "least_and_most_buckling_of_a_column_A": [-0.04, 0.12], "volume_per_cation_site_A3": 22.66, "by_element": {"Zn": {"coordination": 4.4, "bond_A": 2.022, "bader_charge_e": 1.31}, "In": {"coordination": 4.7, "bond_A": 2.099, "bader_charge_e": 1.89}, "O": {"coordination": 4.3, "bond_A": 2.025, "bader_charge_e": -1.31}}}, "gap_eV": {"r²SCAN+rVV10": 1.24, "HSE06": 2.54}}}}, "lowest_free_path_found": {"search": "PET-MAD relaxed 10 paths, towards 1 reversed state. The one that was kept, by its r²SCAN+rVV10 top, began as the route by the layered hexagonal structure, taken by single columns. It has 19 high summits in PET-MAD, of which r²SCAN+rVV10 refined 2.", "barrier_meV_per_formula_unit": {"r²SCAN+rVV10": 54.0, "r²SCAN": 48.4, "PBEsol": 46.5, "LDA": 53.6, "HSE06": 40.7}, "r²SCAN+rVV10": {"barrier_eV_per_cell": 2.59, "barrier_over_the_lowest_uniform_one": 0.64, "columns_at_the_top": {"under a fifth of the way": 10, "on their way": 2, "over four fifths of the way": 12}}, "top": {"r²SCAN+rVV10": {"a_A": 3.266, "c_A": 5.225, "c_over_a": 1.6, "mean_u": 0.5117, "least_and_most_buckling_of_a_column_A": [-0.65, 0.67], "volume_per_cation_site_A3": 24.13, "by_element": {"Zn": {"coordination": 3.9, "bond_A": 1.965, "bader_charge_e": 1.29}, "In": {"coordination": 4.0, "bond_A": 2.053, "bader_charge_e": 1.85}, "O": {"coordination": 3.8, "bond_A": 1.968, "bader_charge_e": -1.29}}}, "gap_eV": {"r²SCAN+rVV10": 1.08, "HSE06": 2.38}}}, "changes": {"from": "ZnO, stress-free", "the barrier to uniform reversal by the layered hexagonal structure, in meV per formula unit": {"r²SCAN+rVV10": -23.0, "r²SCAN": -24.0, "PBEsol": -23.4, "LDA": -24.4, "HSE06": -25.6, "methods_agree_on_the_sign": "yes"}, "the barrier on the lowest free path found, in meV per formula unit": {"r²SCAN+rVV10": -12.9, "r²SCAN": -13.5, "PBEsol": -13.3, "LDA": -13.6, "HSE06": -15.0, "methods_agree_on_the_sign": "yes"}, "the polarisation that reverses by the layered hexagonal structure, in μC/cm²": {"r²SCAN+rVV10": -3.4, "r²SCAN": -3.2, "PBEsol": -2.7, "LDA": -3.3, "methods_agree_on_the_sign": "yes"}}, "r²SCAN+rVV10_structure_at_the_top_by_the_layered_hexagonal_structure": {"cell_A": [[10.278, 0.0, 0.0], [0.0, 11.868, 0.0], [0.0, 0.0, 8.916]], "fractional_positions": {"Zn": "0.9995 0.0004 0.9676; 0.1651 0.2507 0.9680; 0.0009 0.1659 0.2190; 0.1646 0.4176 0.2192; 0.9999 0.0000 0.4706; 0.1650 0.2519 0.4698; 0.0001 0.1662 0.7195; 0.1662 0.4167 0.7198; 0.9992 0.4994 0.9683; 0.1661 0.7496 0.9668; 0.0029 0.6655 0.2192; 0.1636 0.9149 0.2111; 0.9989 0.4990 0.4711; 0.1650 0.7473 0.4723; 0.0004 0.6655 0.7203; 0.1678 0.9170 0.7245; 0.3378 0.9995 0.9763; 0.5017 0.2504 0.9676; 0.3315 0.1737 0.2114; 0.4970 0.4157 0.2192; 0.5034 0.2526 0.4710; 0.3336 0.1680 0.7243; 0.4983 0.4169 0.7202; 0.3323 0.5001 0.9685; 0.4928 0.7571 0.9831; 0.3272 0.6636 0.2195; 0.3322 0.5001 0.4711; 0.4959 0.7515 0.4614; 0.3347 0.6669 0.7212; 0.5068 0.9155 0.7329; 0.6604 0.9977 0.9917; 0.8324 0.2476 0.9688; 0.6669 0.1684 0.2192; 0.8368 0.4127 0.2192; 0.6674 0.9983 0.4509; 0.8330 0.2472 0.4704; 0.6666 0.1634 0.7205; 0.8346 0.4142 0.7201; 0.6671 0.4970 0.9625; 0.8365 0.7529 0.9612; 0.8370 0.9206 0.2188; 0.6681 0.4960 0.4773; 0.8373 0.7529 0.4789; 0.6639 0.6680 0.7202; 0.8310 0.9208 0.7212", "In": "0.3426 0.9975 0.4541; 0.6681 0.6668 0.2205", "O": "0.0023 0.0010 0.2205; 0.1641 0.2531 0.2207; 0.0011 0.1661 0.4715; 0.1656 0.4178 0.4718; 0.0013 0.0000 0.7214; 0.1660 0.2507 0.7208; 0.0000 0.1667 0.9704; 0.1658 0.4171 0.9706; 0.9985 0.5006 0.2209; 0.1651 0.7500 0.2209; 0.9991 0.6648 0.4726; 0.1636 0.9127 0.4733; 0.9994 0.4995 0.7219; 0.1660 0.7493 0.7217; 0.9993 0.6660 0.9704; 0.1681 0.9167 0.9676; 0.3162 0.0109 0.2230; 0.4996 0.2512 0.2208; 0.3346 0.1739 0.4733; 0.4998 0.4188 0.4718; 0.3329 0.0017 0.7160; 0.5012 0.2514 0.7215; 0.3331 0.1678 0.9676; 0.4994 0.4178 0.9711; 0.3314 0.4978 0.2218; 0.4909 0.7423 0.2225; 0.3313 0.6660 0.4736; 0.5110 0.9114 0.4866; 0.3325 0.4995 0.7214; 0.5005 0.7458 0.7235; 0.3311 0.6659 0.9705; 0.4982 0.9177 0.9526; 0.6795 0.0064 0.2212; 0.8357 0.2496 0.2220; 0.6658 0.1668 0.4718; 0.8339 0.4148 0.4729; 0.6698 0.0018 0.7233; 0.8335 0.2491 0.7208; 0.6658 0.1672 0.9715; 0.8333 0.4155 0.9701; 0.6683 0.4916 0.2218; 0.8421 0.7539 0.2226; 0.6691 0.6653 0.4672; 0.8357 0.9165 0.4737; 0.6674 0.5007 0.7216; 0.8320 0.7492 0.7210; 0.6676 0.6669 0.9763; 0.8336 0.9167 0.9696"}}, "run_times": ["one route's r²SCAN+rVV10 relaxations and elastic bands in our DFT code, with starts and steps from PET-MAD (95 atoms): 524 s on 8 vCPUs (AMD EPYC).", "a search for paths with PET-MAD, and its r²SCAN+rVV10 saddles in our DFT code, 2 runs (95 atoms): 1,846 to 3,612 s each on 16 vCPUs (AMD EPYC).", "r²SCAN+rVV10 single points in our DFT code, with a search for lower electronic states and Bader charges (95 atoms): 883 s on 8 vCPUs (Intel Xeon).", "the phases, bands and saddle relaxed again in r²SCAN, in our DFT code, with steps from PET-MAD (95 atoms): 923 s on 8 vCPUs (Intel Xeon).", "r²SCAN single points in our DFT code, with a search for lower electronic states (95 atoms): 115 s on 8 vCPUs (AMD EPYC).", "the phases, bands and saddle relaxed again in PBEsol, in our DFT code, with steps from PET-MAD (95 atoms): 1,237 s on 8 vCPUs (Intel Xeon).", "PBEsol single points in our DFT code, with a search for lower electronic states (95 atoms): 685 s on 8 vCPUs (Intel Xeon).", "the phases, bands and saddle relaxed again in LDA, in our DFT code, with steps from PET-MAD (95 atoms): 1,102 s on 8 vCPUs (Intel Xeon).", "LDA single points in our DFT code, with a search for lower electronic states (95 atoms): 1,170 s on 8 vCPUs (Intel Xeon).", "HSE06 single points in our DFT code, with a search for lower electronic states (95 atoms): 56 s on one H100.", "r²SCAN+rVV10 single points in our DFT code, with a search for lower electronic states and Berry phases (95 atoms): 181 s on 8 vCPUs (AMD EPYC).", "r²SCAN single points in our DFT code, with a search for lower electronic states and Berry phases (95 atoms): 352 s on 8 vCPUs (Intel Xeon).", "PBEsol single points in our DFT code, with a search for lower electronic states and Berry phases (95 atoms): 115 s on 8 vCPUs (AMD EPYC).", "LDA single points in our DFT code, with a search for lower electronic states and Berry phases (95 atoms): 352 s on 8 vCPUs (Intel Xeon)."]}